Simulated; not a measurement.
{"formula": "Li3SrCrN3", "space_group": "R-3", "property": "band gap", "method": {"name": "HSE06, without phonons or spin–orbit coupling", "program": "dft", "known_error": "In our tests on 44 magnetic insulators of 3d metals, HSE06 missed the measured gap, mostly an edge of absorption, by 0.7 eV on average, and was usually too wide."}, "notes": ["Whether the gap is direct is judged in the zone of the magnetic cell, which is twice as large as the crystal's primitive cell and folds its bands.", "HSE06 can open a false gap in a magnetic chalcogenide, pnictide or intermetallic compound of V, Cr, Fe, Co or Ni that is really a metal, or make a real gap far too wide: in one of our tests three times the measured one.", "The remaining notes are on the crystal's structure and ground state.", "r²SCAN can choose the wrong magnetic order, or give one to a crystal that really has none.", "r²SCAN puts the magnetic metals Cr, Fe and Co too low in energy beside many of their compounds, so this crystal's energy above the hull may be too high."], "caution": "Some of these results are doubtful; see the notes after them.", "structure": {"cell": {"a": 5.805, "c": 18.98}, "sites": [["Li", "18f", 0.0245, 0.3912, 0.3692], ["Sr", "6c", 0, 0, 0.1626], ["Cr", "6c", 0, 0, 0.4362], ["N", "18f", 0.005, 0.2935, 0.5906]], "relaxed_in": "r²SCAN", "starting_structure": "a calculated one from the Open Quantum Materials Database"}, "values": {"band_gap_eV": 1.82, "gap_type": "indirect, but nearly direct", "least_direct_gap_eV": 1.83, "sizes_of_the_largest_moments_within_atomic_spheres_μB": {"Cr": 0.67}}, "ground_state": {"method": "r²SCAN", "program": "dft", "energy_above_hull_meV_per_atom": 12, "band_gap_eV": 0.45, "magnetic_order": "antiferromagnetic"}, "notes_on_the_results": {"notes": ["HSE06's state is the lower of two that were found with the d or f orbitals filled differently, by 16 meV per atom."]}, "run_times": {"this_property": ["HSE06 single point with band energies, 2 runs (32 atoms, 18 k-points, bands at 7 k-points, spin-polarised): 1.8 to 4.7 min each on 16 vCPUs (Intel Xeon).", "PBEsol+U single point, 5 runs (32 atoms, 8 k-points, spin-polarised): 20 to 45 s each on 4 vCPUs (Intel Xeon), summing to 2.6 min.", "PBEsol+U search for the lowest filling of the orbitals (32 atoms, 8 k-points, spin-polarised, light settings): 8.9 min on 4 vCPUs (Intel Xeon).", "Together these used 2.5 vCPU-hours."]}}